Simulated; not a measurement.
{"formula": "LaRhPdGa2", "space_group": "I-4m2", "property": "relaxed structure and formation energy", "method": {"name": "r²SCAN", "program": "dft", "known_error": "On alloys and other crystals with few anions or none in our tests, it missed measured formation enthalpies by 0.05 eV per atom and volumes by 1.5% on average. Its competing phases and elements may have used any of our builds. Put on one zero, their energies agreed within 0.13 meV per atom in nine of ten, but about one magnetic run in fifty ended in another state."}, "notes": ["The hull is built from a list of measured and predicted phases of these elements, in the same method. Most of those were relaxed by a learned potential and then loosely by DFT, which in a few left the potential's cell as it was.", "In our tests the cohesive energies of 22 transition metals missed by 0.4 eV per atom on average, and a compound carries its elements' errors in proportion.", "The states at the Fermi level are averaged over about 0.1 eV."], "structure": {"cell": {"a": 4.244, "c": 10.609}, "sites": [["La", "2a", 0, 0, 0], ["Rh", "2c", 0, 0.5, 0.25], ["Pd", "2d", 0, 0.5, 0.75], ["Ga", "4e", 0, 0, 0.3734]], "relaxed_in": "r²SCAN", "before_relaxation": {"source": "a calculated one from the Alexandria database", "space_group": "I-4m2", "cell": {"a": 4.262, "c": 10.68}, "sites": [["La", "2a", 0, 0, 0], ["Rh", "2c", 0, 0.5, 0.25], ["Pd", "2d", 0, 0.5, 0.75], ["Ga", "4e", 0, 0, 0.3753]]}}, "values": {"formation_energy_eV_per_atom": -0.856, "energy_above_hull_meV_per_atom": 41, "cohesive_energy_eV_per_atom": 4.69, "band_gap_eV": 0.0, "states_at_fermi_level_per_eV_per_atom": 0.6, "unenhanced_sommerfeld_coefficient_mJ_per_K2_per_mol_of_atoms": 1.41, "density_g_per_cm3": 8.48, "volume_Å3_per_atom": 19.11, "magnetic_order": "none", "dimensions_of_bonding": 3, "is_polar": false, "nearest_neighbours_Å": {"Pd–Ga": 2.49, "Rh–Ga": 2.49, "La–Ga": 3.29}, "neighbours": {"La": "8 Ga at 3.29 Å, 4 Rh at 3.40 Å and 4 Pd at 3.40 Å", "Rh": "4 Ga at 2.49 Å, 4 Pd at 3.00 Å and 4 La at 3.40 Å [distorted cuboctahedron]", "Pd": "4 Ga at 2.49 Å, 4 Rh at 3.00 Å and 4 La at 3.40 Å [distorted cuboctahedron]", "Ga": "2 Rh at 2.49 Å, 2 Pd at 2.49 Å, 1 Ga at 2.69 Å and 4 La at 3.29 Å"}, "lowest_mixture_of_other_formulas": [{"formula": "LaPd2Ga2", "space_group": "P4/nmm", "share_of_atoms": 0.5, "formation_energy_eV_per_atom": -0.87, "structure_is_from": "the Materials Project"}, {"formula": "LaRh2Ga2", "space_group": "I4/mmm", "share_of_atoms": 0.5, "formation_energy_eV_per_atom": -0.9, "structure_is_from": "OQMD"}], "energy_above_that_mixture_meV_per_atom": 29}, "notes_on_the_results": {"notes": ["DFT reaches this structure both by itself and after a learned potential has taken the relaxation's first steps. No distortion of lower symmetry was looked for, except any that an order of spins or orbitals brings, so the crystal may be unstable against one.", "The formation energy is relative to double hcp La, fcc Rh, fcc Pd (ferromagnetic in r²SCAN, unlike the real metal; the moments lower that metal by about 10 meV per Pd atom) and α-Ga.", "The crystal lies 41 meV per atom above another structure of this formula, one from OQMD in space group P4/nmm. That structure has a formation energy of −0.897 eV per atom and 19.2 Å³ per atom, and is listed with 10 atoms in its primitive cell. On its own mesh of k-points, that structure's gap is zero in r²SCAN.", "No lower state came from starting with parallel or opposed spins."]}, "run_times": {"relaxation_and_ground_state": ["The learned potential PET-MAD, first guess at the structure, which DFT may not use (5 atoms): 14 s on 4 vCPUs (AMD EPYC).", "r²SCAN single point, 11 runs: from 8 s (5 atoms, 400 k-points, light settings) to 76 s (10 atoms, 200 k-points, spin-polarised, light settings) on 4 vCPUs (Intel Xeon), summing to 4.9 min.", "r²SCAN single point (10 atoms, 288 k-points, spin-polarised, light settings): 23 s on 16 vCPUs (Intel Xeon).", "r²SCAN relaxation, 4 runs (5 atoms): from 11 s (147 k-points, 4 steps) to 55 s (400 k-points, spin-polarised, 7 steps) on 4 vCPUs (Intel Xeon), summing to 2.2 min.", "r²SCAN single point with band energies (5 atoms, 512 k-points, bands at 187 k-points): 32 s on 4 vCPUs (Intel Xeon).", "Together these used 38 vCPU-minutes."]}}